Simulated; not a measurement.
{"subject": "A step of wet etching: the Ga–As bond of Ga(OH)₂(H₂O)–AsH₂, attacked in water by H₃O⁺ (hydrolysis), with 4 further water molecules", "context": "The cluster is a free molecule that stands for one site of GaAs, with no lattice to hold it. A metal starts with at most four neighbours here, fewer than it has in many solids, and so may react far more easily than its film. Its levels include its uptake of water, which is taken to be fast, so they aren't like for like with a nonmetal's. It can take up only the case's own few waters, which it shares with any second metal, so it may still have too few. The etchant is met in acid baths. Clusters and etchants are crossed systematically, so this needn't be a workable etch, and one step's rate isn't a film's etch rate.", "cluster_smiles": "[OH][Ga:1]([OH])(<-[OH2])[AsH2:2]", "etchant_smiles": "[OH3+:3]", "numbered_atoms": "1 is the centre, 2 leaves it, and 3 or an atom like it attacks. Protons on N, O, S and halogens are free to move, so the names are of the starting forms.", "total_charge": 1, "method": {"search": "A learned potential (OrbMol-v2), with a correction for the solvent that we fitted to DFT, searched at random for the complexes, intermediates and saddles, with protons passing directly or by way of the other molecules. It kept only paths on which the named etchant breaks the named bond, though a water may bind the centre too, and which leave the cluster's other bonds whole. So an attack by another of the molecules, on another bond or on a capping group may be faster. Most of that search ran on a quicker network that we taught to copy the potential, which then refined the lowest. A second search tried more of the waters on each metal, and other ways of sharing them and their protons, at the minima and saddles of the likelier paths, and a third did so again at those that then seemed to decide the barrier. DFT converged those that seemed clearly lower, and ωB97M-V chose among them. B3LYP-D4 binds each of a metal's ligands about 10 kJ/mol more weakly than ωB97M-V. That, and its liking for H₃O⁺, were then allowed for in choosing those forms, the paths and the side wells. All structures are closed shells, so no path by way of radicals, or of the solid's own electrons and holes, was searched.", "structures_and_vibrations": "B3LYP-D4 in PySCF, in a C-PCM continuum of water with SMD's radii (but at least 2 Å for metals), then converged the lowest candidates, followed each saddle downhill to both its ends by relaxations in short steps, and gave the vibrations, by differences of its forces. Its basis is def2-SVP on H to F, and def2-TZVP on heavier atoms without the main groups' f functions, with diffuse functions on N, chalcogens and halogens. Every structure, vibration and energy here is from DFT or beyond. ", "energies": "Final energies are single points by PySCF, in the def2-TZVPD basis with density fitting, in SMD's continuum of water at 25 °C, with SMD18's radii for Br and I and at least 2 Å for each metal. Elements past Kr have def2's scalar-relativistic core potentials, and there is no other relativity, no spin–orbit coupling and no counterpoise correction. The second continuum is C-PCM, with 1.2 times the van der Waals radii (1.32 Å for H, and at least 2.4 Å for metals) and no surface tensions. The values in a vacuum are on the same structures. There most ions with two or more negative charges don't bind their last electrons, which only the basis holds in. CCSD(T) is a composite estimate of its basis limit in a vacuum, with ωB97M-V's solvation energy added: Hartree–Fock in quadruple zeta, MP2's correlation extrapolated from triple and quadruple zeta (both by PySCF), and Psi4's DLPNO-CCSD(T) less its local MP2 in triple zeta, with its normal cut-offs, but for a tight one on pairs and looser ones on triples. The bases are jun-cc-pV(n+d)Z for H, B to F and Al to Cl, cc-pwCVnZ for the d block, and aug-cc-pwCVnZ less its highest diffuse shell for the heavier p block, with core potentials from Cu on. The d block's outer cores and the heavier p block's d shells are correlated, and other cores are frozen. On 14 small reactions of ours, the local approximation was 0.014 eV (0.6% of their mean size) from canonical CCSD(T) on average, and at most 0.04 eV (3%), and bound every complex a little too weakly.", "charges_and_bond_orders": "Charges, Wiberg's bond orders (both in intrinsic atomic orbitals) and frontier levels are ωB97M-V's in SMD. Atoms are numbered by their lines in that point's own structure, and angles are in degrees.", "free_energies": "A free energy adds to each method's energy the zero-point and thermal terms of a rigid rotor and harmonic oscillator, with Grimme's free-rotor entropy for soft modes, at 1 mol/L. Each state is the lowest arrangement that was found for it, with no symmetry number or entropy of conformers, so values are for one bond. Changes of conformer and of hydrogen bonds, the moves of protons away from an intermediate's centre or within the reactants' and products' complexes, and a metal's uptake of water are all taken to be fast.", "barriers_and_rates": "The barrier is the largest rise in free energy along the path, from the separate reactants, their complex, or any intermediate that is reached before that rise's top. B3LYP-D4, with estimated thermal terms, judges which minima off the path are so reached. But where such a minimum seemed deep enough to raise the barrier, and its way in lay within about 30 kJ/mol of that top, ωB97M-V at 25 °C settles it for all methods. Every method's barrier is along the path that is lowest by ωB97M-V, which needn't be its own lowest. Rates are Eyring's, with no tunnelling or recrossing. The continuum is that of pure water at 25 °C at every temperature, which is a rough stand-in for a hot or concentrated bath, and its own entropy is counted in the energy. Bringing molecules together costs a gas's entropy here, so a barrier from the separate reactants probably grows too fast with temperature, by roughly 15 kJ/mol in 100 K, and these rates give no reliable activation energy."}, "known_errors": "These calculations missed their check against measurements, in every method. On 31 measured rates of molecules in water, ωB97M-V's barriers are 13 kJ/mol (17%) off on average, which is over a hundredfold in rate. It orders 49 of 53 clearly different pairs of molecules' rates rightly, but its differences are about as far off as the measured ones are large. Against 19 etch rates of Si, Ge and their compounds, each taken as one site's barrier, it's 27 kJ/mol (30%) off, and orders only 16 of 21 clear pairs rightly, so it doesn't predict selectivities. Its 22 activation energies are 30 kJ/mol (51%) too low on average. No molecule tested an oxidation, fluoride's attack on Si, or any bond of Si or Ge but Si–O, and nothing tested HfO₂, ZrO₂, a low-k film or any III–V compound but AlN. For metals, ωB97M-V's barriers are 15 kJ/mol (29%) too low on average for eight exchanges on dissolved Al and Ga. Against nine etch rates of metals' oxides they are 44 (54%) too low, and order only 8 of 14 clear pairs rightly. Water's own path also runs in such a bath, so a barrier above water's doesn't mean that this etchant slows the step. In our own tests, three new searches in place of the one, with an earlier and less thorough way of following them up, moved 102 barriers by 4 kJ/mol (6%) on average, 13 of them by over 10, and by at most 26. Converging and vibrating the structures again in a triple-zeta basis on every atom moved 21 smaller cases' barriers by 1.2 kJ/mol (1.4%) on average, and by at most 4. The forces leave out the grid's response. Adding it, on a finer grid, moved 34 structures' free energies by 0.3 kJ/mol on average (0.4% of a typical barrier), and by at most 3.", "separate_reactants": {"about": "The zero of every level is the cluster alone at 1 mol/L, and the etchant together with its waters at 1 mol/L, each in the continuum. Its metal has taken up no more water there, so the other levels include any that it then binds.", "cluster": {"centre": "Ga2", "centre's_charge": 1.08, "centre's_neighbours": [{"atoms": "Ga2–As5", "group": "AsH₂, which leaves", "length_ang": 2.428, "bond_order": 0.95, "charge": -0.14}, {"atoms": "Ga2–O1", "group": "OH", "length_ang": 1.856, "bond_order": 0.68, "charge": -0.94, "hydrogen_bonds_accepted": 0, "angle_from_the_leaving_atom": 122}, {"atoms": "Ga2–O3", "group": "OH₂", "length_ang": 2.097, "bond_order": 0.33, "charge": -0.68, "hydrogen_bonds_accepted": 0, "angle_from_the_leaving_atom": 106}, {"atoms": "Ga2–O4", "group": "OH", "length_ang": 1.854, "bond_order": 0.68, "charge": -0.94, "hydrogen_bonds_accepted": 0, "angle_from_the_leaving_atom": 123}], "highest_filled_eV": -8.891, "lowest_empty_eV": 0.555}, "etchant_with_its_waters": {"molecules": "H₃O⁺ + 4 H₂O", "highest_filled_eV": -11.973}}, "mechanism": "hydrolysis, in which the metal's uptake of water isn't counted as a step of its own", "lowest_path_found": [{"point": "the reactants' complex", "molecules": "AsGaH₇O₃⁺ + 5 H₂O", "free_energy_at_25_C_kJ_per_mol": {"ωB97M-V": -27.7, "PBE0-D3(BJ)": -34.2, "r²SCAN-D4": -31.6, "LC-ωPBE-D3(BJ)": -27.4, "ωB97M-V in C-PCM": -38.6}, "energy_without_thermal_terms_by_ωB97M-V_kJ_per_mol": -95.9, "centre": "Ga2", "centre's_charge": 1.08, "centre's_neighbours": [{"atoms": "Ga2–As5", "group": "AsH₂, which leaves", "length_ang": 2.414, "bond_order": 1.01, "charge": -0.09}, {"atoms": "Ga2–O1", "group": "OH", "length_ang": 1.854, "bond_order": 0.67, "charge": -0.87, "hydrogen_bonds_accepted": 1, "angle_from_the_leaving_atom": 129}, {"atoms": "Ga2–O3", "group": "OH₂", "length_ang": 1.973, "bond_order": 0.44, "charge": -0.71, "hydrogen_bonds_accepted": 0, "angle_from_the_leaving_atom": 108}, {"atoms": "Ga2–O9", "group": "OH₂", "length_ang": 1.953, "bond_order": 0.47, "charge": -0.72, "hydrogen_bonds_accepted": 0, "angle_from_the_leaving_atom": 112}]}, {"point": "saddle 1", "what": "Between the two ends of its descents, H17 moves from O3 to O6, H22 moves from O6 to O8 and H23 moves from O8 to As5.", "unstable_mode_per_cm": "1074i", "that_mode_mostly_changes": ["O8–H23", "As5–H23"], "free_energy_at_25_C_kJ_per_mol": {"ωB97M-V": 50.5, "PBE0-D3(BJ)": 31.6, "r²SCAN-D4": 30.7, "LC-ωPBE-D3(BJ)": 34.5, "ωB97M-V in C-PCM": 54.1}, "energy_without_thermal_terms_by_ωB97M-V_kJ_per_mol": -7.9, "centre": "Ga2", "centre's_charge": 1.16, "centre's_neighbours": [{"atoms": "Ga2–As5", "group": "AsH₃, which leaves", "length_ang": 2.427, "bond_order": 0.82, "charge": 0.12}, {"atoms": "Ga2–O1", "group": "OH", "length_ang": 1.856, "bond_order": 0.67, "charge": -0.88, "hydrogen_bonds_accepted": 1, "angle_from_the_leaving_atom": 121}, {"atoms": "Ga2–O3", "group": "OH", "length_ang": 1.863, "bond_order": 0.66, "charge": -0.88, "hydrogen_bonds_accepted": 1, "angle_from_the_leaving_atom": 107}, {"atoms": "Ga2–O4", "group": "OH₂", "length_ang": 1.955, "bond_order": 0.45, "charge": -0.72, "hydrogen_bonds_accepted": 0, "angle_from_the_leaving_atom": 108}], "other_changing_bonds": [{"atoms": "As5–H23", "length_ang": 1.717, "bond_order": 0.59}, {"atoms": "O8–H23", "length_ang": 1.312, "bond_order": 0.33}]}, {"point": "intermediate 1", "what": "an intermediate with the bond whole, and no new group other than water on the metal", "molecules": "AsGaH₉O₄⁺ + 4 H₂O", "free_energy_at_25_C_kJ_per_mol": {"ωB97M-V": 2.8, "PBE0-D3(BJ)": 5.0, "r²SCAN-D4": -2.9, "LC-ωPBE-D3(BJ)": -2.1, "ωB97M-V in C-PCM": 12.4}, "energy_without_thermal_terms_by_ωB97M-V_kJ_per_mol": -67.8, "centre": "Ga2", "centre's_charge": 1.23, "centre's_neighbours": [{"atoms": "Ga2–As5", "group": "AsH₃, which leaves", "length_ang": 2.724, "bond_order": 0.48, "charge": 0.31}, {"atoms": "Ga2–O1", "group": "OH", "length_ang": 1.84, "bond_order": 0.71, "charge": -0.92, "hydrogen_bonds_accepted": 0, "angle_from_the_leaving_atom": 94}, {"atoms": "Ga2–O3", "group": "OH", "length_ang": 1.861, "bond_order": 0.63, "charge": -0.88, "hydrogen_bonds_accepted": 1, "angle_from_the_leaving_atom": 92}, {"atoms": "Ga2–O4", "group": "OH₂", "length_ang": 1.954, "bond_order": 0.45, "charge": -0.72, "hydrogen_bonds_accepted": 0, "angle_from_the_leaving_atom": 86}, {"atoms": "Ga2–O9", "group": "OH₂", "length_ang": 2.059, "bond_order": 0.36, "charge": -0.69, "hydrogen_bonds_accepted": 0, "angle_from_the_leaving_atom": 177}]}, {"point": "held point 1", "what": "No lower saddle was found for this part, in which Ga2–As5 breaks. In its place this is the structure relaxed with Ga2–As5 held apart, from which DFT falls to the bonded side when it's let go.", "force_left_on_that_bond_eV_per_ang": 0.06, "free_energy_at_25_C_kJ_per_mol": {"ωB97M-V": 2.5, "PBE0-D3(BJ)": 5.5, "r²SCAN-D4": -1.4, "LC-ωPBE-D3(BJ)": 0.8, "ωB97M-V in C-PCM": 8.2}, "energy_without_thermal_terms_by_ωB97M-V_kJ_per_mol": -58.0, "note": "By ωB97M-V, with the thermal terms, it lies under a neighbouring minimum, and so is no barrier from that side.", "centre": "Ga2", "centre's_charge": 1.42, "centre's_neighbours": [{"atoms": "Ga2–As5", "group": "AsH₃, which leaves", "length_ang": 4.008, "bond_order": 0, "charge": 0.12}, {"atoms": "Ga2–O1", "group": "OH", "length_ang": 1.815, "bond_order": 0.76, "charge": -0.91, "hydrogen_bonds_accepted": 0, "angle_from_the_leaving_atom": 93}, {"atoms": "Ga2–O3", "group": "OH", "length_ang": 1.831, "bond_order": 0.68, "charge": -0.88, "hydrogen_bonds_accepted": 1, "angle_from_the_leaving_atom": 61}, {"atoms": "Ga2–O4", "group": "OH₂", "length_ang": 1.928, "bond_order": 0.47, "charge": -0.72, "hydrogen_bonds_accepted": 0, "angle_from_the_leaving_atom": 77}, {"atoms": "Ga2–O9", "group": "OH₂", "length_ang": 1.938, "bond_order": 0.46, "charge": -0.69, "hydrogen_bonds_accepted": 0, "angle_from_the_leaving_atom": 162}]}, {"point": "the products' complex", "molecules": "GaH₈O₅⁺ + AsH₃ + 3 H₂O", "free_energy_at_25_C_kJ_per_mol": {"ωB97M-V": -6.3, "PBE0-D3(BJ)": 2.9, "r²SCAN-D4": -8.9, "LC-ωPBE-D3(BJ)": -5.2, "ωB97M-V in C-PCM": 2.0}, "energy_without_thermal_terms_by_ωB97M-V_kJ_per_mol": -72.0, "centre": "Ga2", "centre's_charge": 1.37, "centre's_neighbours": [{"atoms": "Ga2–As5", "group": "AsH₃, which leaves", "length_ang": 4.503, "bond_order": 0, "charge": 0.13}, {"atoms": "Ga2–O1", "group": "OH", "length_ang": 1.834, "bond_order": 0.72, "charge": -0.93, "hydrogen_bonds_accepted": 0}, {"atoms": "Ga2–O3", "group": "OH", "length_ang": 1.85, "bond_order": 0.65, "charge": -0.88, "hydrogen_bonds_accepted": 1}, {"atoms": "Ga2–O4", "group": "OH₂", "length_ang": 2.034, "bond_order": 0.38, "charge": -0.7, "hydrogen_bonds_accepted": 0}, {"atoms": "Ga2–O6", "group": "OH₂", "length_ang": 2.156, "bond_order": 0.3, "charge": -0.68, "hydrogen_bonds_accepted": 0}, {"atoms": "Ga2–O9", "group": "OH₂", "length_ang": 1.955, "bond_order": 0.43, "charge": -0.7, "hydrogen_bonds_accepted": 0}]}], "barrier": {"at_25_C_kJ_per_mol": {"ωB97M-V": 78.2, "PBE0-D3(BJ)": 65.8, "r²SCAN-D4": 62.3, "LC-ωPBE-D3(BJ)": 61.9, "ωB97M-V in C-PCM": 92.7}, "range_over_the_methods_kJ_per_mol": 30.8, "that_range_as_percent_of_ωB97M-V's_barrier": 39, "by_ωB97M-V_it_runs": "from the reactants' complex to saddle 1", "its_parts_by_ωB97M-V_kJ_per_mol": {"energy_in_a_vacuum": 119.7, "the_continuum": -31.6, "zero_point_energy": -13.3, "thermal_enthalpy": -3.1, "minus_T_times_entropy": 6.6}, "the_same_rise_by_the_structures'_B3LYP-D4_kJ_per_mol": 71.6}, "rates": [{"celsius": 25, "barrier_by_ωB97M-V_kJ_per_mol": 78.2, "log10_of_the_rate_per_second_with_1_mol_per_L_of_etchant": {"ωB97M-V": -0.9, "PBE0-D3(BJ)": 1.3, "r²SCAN-D4": 1.9, "LC-ωPBE-D3(BJ)": 1.9, "ωB97M-V in C-PCM": -3.5}}, {"celsius": 80, "barrier_by_ωB97M-V_kJ_per_mol": 79.2, "log10_of_the_rate_per_second_with_1_mol_per_L_of_etchant": {"ωB97M-V": 1.2, "PBE0-D3(BJ)": 3.0, "r²SCAN-D4": 3.5, "LC-ωPBE-D3(BJ)": 3.6, "ωB97M-V in C-PCM": -1.0}}, {"celsius": 160, "barrier_by_ωB97M-V_kJ_per_mol": 80.6, "log10_of_the_rate_per_second_with_1_mol_per_L_of_etchant": {"ωB97M-V": 3.2, "PBE0-D3(BJ)": 4.7, "r²SCAN-D4": 5.2, "LC-ωPBE-D3(BJ)": 5.2, "ωB97M-V in C-PCM": 1.5}}], "net_reaction": {"about": "That bond's reaction with the neutral reagent, between separate molecules in the continuum with no explicit water, each at 1 mol/L but for water, which is pure. Against eight measured equilibria, ωB97M-V's net reactions are 28 kJ/mol (109%) too favourable for the four in which HF replaces a borate's OH, and 6 (47%) off on average for the rest.", "smiles": "O + [OH][Ga]([OH])(<-[OH2])[AsH2] >> [AsH3] + [OH][Ga]([OH])([OH])<-[OH2]", "free_energy_at_25_C_kJ_per_mol": {"ωB97M-V": -3.9, "PBE0-D3(BJ)": 5.7, "r²SCAN-D4": -3.4, "LC-ωPBE-D3(BJ)": -3.9, "CCSD(T)": -2.5, "ωB97M-V in C-PCM": -4.3}, "energy_without_thermal_terms_by_ωB97M-V_kJ_per_mol": 14.1}, "starts_in_the_search": 10437, "series": ["Ga(OH)₂(H₂O) bound to an element of group V, in which what changes is the group that leaves", "M(OH)₂(H₂O)–AsH₂, in which what changes is the element M", "Ga(OH)₂(H₂O)–AsH₂ with each etchant"], "structures_ang": {"the separate cluster": ["O 1.204 1.830 0.206", "Ga 0.105 0.478 -0.433", "O -0.895 -0.061 1.330", "O -1.271 1.436 -1.225", "As 0.986 -1.588 -1.354", "H 2.050 1.479 0.519", "H -0.441 -0.756 1.840", "H -1.039 0.674 1.952", "H -1.886 0.853 -1.692", "H 1.527 -2.030 0.004", "H -0.340 -2.316 -1.146"], "the reactants' complex": ["O -1.812 -1.410 0.758", "Ga -1.375 0.292 0.164", "O -0.279 -0.047 -1.440", "O 1.430 2.746 0.521", "As -2.817 2.174 -0.290", "O 1.638 -1.184 2.179", "O 1.432 -2.015 -1.321", "O 0.229 -3.083 0.851", "O 0.022 0.741 1.452", "O 0.874 2.271 -2.158", "H -2.672 -1.706 0.425", "H 0.397 -0.802 -1.408", "H 1.088 3.612 0.793", "H 1.258 2.688 -0.447", "H -3.572 1.999 1.025", "H -3.805 1.302 -1.061", "H 1.199 -1.990 1.806", "H 0.183 0.772 -1.770", "H 1.641 -1.311 3.140", "H 1.392 -2.578 -2.110", "H 1.056 -2.560 -0.586", "H -0.625 -2.561 0.821", "H 0.005 -3.991 1.102", "H 0.648 0.001 1.743", "H 0.582 1.525 1.150", "H 1.640 2.239 -2.754", "H 0.244 2.876 -2.584"], "saddle 1": ["O 2.228 -0.921 1.587", "Ga 0.872 0.091 0.826", "O 0.143 1.386 1.948", "O -0.524 -1.273 0.705", "As 1.125 1.096 -1.369", "O -1.982 2.369 0.693", "O -2.774 -0.148 -0.045", "O -1.098 3.106 -1.680", "O 2.808 -2.986 -0.050", "O 0.241 -3.215 -0.862", "H 3.027 -0.391 1.733", "H -0.014 1.057 2.846", "H -1.415 -0.892 0.420", "H -0.289 -2.027 0.069", "H 1.177 -0.045 -2.347", "H 2.534 1.612 -1.468", "H -1.199 2.065 1.245", "H -1.733 2.804 -2.352", "H -2.497 2.976 1.245", "H -2.637 0.789 0.240", "H -3.551 -0.458 0.445", "H -1.512 2.897 -0.784", "H -0.095 2.261 -1.689", "H 3.108 -3.732 0.491", "H 2.653 -2.240 0.592", "H 1.210 -3.209 -0.637", "H 0.193 -2.972 -1.800"], "intermediate 1": ["O 0.164 -2.287 2.317", "Ga 0.401 -1.066 0.961", "O 1.913 -0.063 0.545", "O -1.164 -0.703 -0.150", "As 1.027 -2.959 -0.895", "O -2.805 1.200 0.627", "O -0.535 2.705 0.957", "O 1.118 1.922 -1.039", "O -0.134 0.425 2.277", "O -0.427 0.204 -2.491", "H 0.297 -3.195 2.007", "H 2.570 -0.591 0.068", "H -1.813 -0.002 0.180", "H -0.911 -0.423 -1.089", "H 0.119 -4.152 -1.061", "H 2.341 -3.689 -0.764", "H -3.399 1.467 -0.092", "H -2.143 1.924 0.708", "H 1.137 -2.548 -2.343", "H 0.084 2.591 0.190", "H -0.336 3.567 1.354", "H 1.525 1.207 -0.466", "H 1.850 2.464 -1.367", "H -0.267 1.324 1.859", "H -0.942 0.236 2.781", "H 0.134 -0.442 -2.947", "H 0.196 0.881 -2.127"], "held point 1": ["O 0.207 -2.270 2.427", "Ga 0.344 -0.821 1.343", "O 1.879 -0.288 0.498", "O -1.114 -0.757 0.085", "As 1.725 -3.008 -1.718", "O -2.820 1.102 0.737", "O -0.571 2.700 1.028", "O 1.142 1.887 -0.892", "O -0.013 0.681 2.516", "O -0.332 0.034 -2.265", "H 0.416 -3.094 1.960", "H 2.162 -0.967 -0.143", "H -1.835 -0.087 0.338", "H -0.830 -0.500 -0.858", "H 0.325 -3.466 -1.331", "H 2.267 -4.427 -1.830", "H -3.437 1.338 0.027", "H -2.178 1.845 0.789", "H 1.385 -2.909 -3.199", "H 0.072 2.553 0.283", "H -0.425 3.601 1.354", "H 1.551 1.129 -0.388", "H 1.875 2.431 -1.219", "H -0.241 1.545 2.018", "H -0.694 0.538 3.196", "H 0.200 0.810 -1.965", "H -1.060 0.401 -2.790"], "the products' complex": ["O 1.710 -2.174 1.698", "Ga 1.145 -1.117 0.310", "O 0.966 -1.554 -1.479", "O -0.788 -1.654 0.648", "As -2.094 1.104 2.512", "O 3.108 -0.318 -0.083", "O 0.575 2.298 -1.264", "O -0.575 0.277 -2.641", "O 0.782 0.745 0.780", "O -2.507 -0.341 -0.826", "H 2.664 -2.090 1.842", "H 1.818 -1.556 -1.941", "H -1.476 -1.148 0.103", "H -1.060 -1.558 1.576", "H -2.452 1.934 3.736", "H -2.733 -0.171 3.040", "H 3.488 0.174 0.665", "H 3.776 -0.982 -0.323", "H -3.323 1.525 1.720", "H 0.177 1.661 -1.912", "H 1.436 2.544 -1.636", "H 0.021 -0.455 -2.308", "H -0.659 0.158 -3.599", "H 0.733 1.389 -0.013", "H -0.042 0.878 1.309", "H -1.919 -0.034 -1.560", "H -2.771 0.464 -0.353"]}, "run_times": ["search by a learned potential (OrbMol-v2) plus a model of solvation (27 atoms): 977 s on 32 vCPUs (AMD EPYC).", "convergence of saddles, with the descents to their ends, by B3LYP-D4 in C-PCM water, in PySCF, 2 runs (27 atoms): 795 to 845 s each on 8 vCPUs (AMD EPYC).", "relaxation of the lowest candidates by B3LYP-D4 in C-PCM water, in PySCF, 4 runs (27 atoms): 438 to 618 s each on 8 vCPUs (AMD EPYC, Intel Xeon).", "search by a learned potential (OrbMol-v2) plus a model of solvation, 5 runs (11 to 27 atoms): 94 to 914 s each on 16 vCPUs (AMD EPYC, Intel Xeon).", "vibrations by B3LYP-D4 in C-PCM water, in PySCF, 6 runs (27 atoms): 901 to 1,395 s each on 16 vCPUs (AMD EPYC, Intel Xeon).", "def2-TZVPD single points in PySCF, in four functionals in SMD water, and in ωB97M-V also in C-PCM and a vacuum, 11 runs (3 to 27 atoms): 18 to 1,407 s each on 4 vCPUs (AMD EPYC, Intel Xeon).", "relaxation of the lowest candidates by B3LYP-D4 in C-PCM water, in PySCF, 5 runs (3 to 16 atoms): 17 to 180 s each on 4 vCPUs (AMD EPYC).", "vibrations by B3LYP-D4 in C-PCM water, in PySCF, 5 runs (3 to 16 atoms): 7 to 362 s each on 4 vCPUs (AMD EPYC).", "search by a learned potential (OrbMol-v2) plus a model of solvation, 3 runs (3 to 10 atoms): 10 to 220 s each on 4 vCPUs (AMD EPYC)."]}